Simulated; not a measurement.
{"formula": "FeNi", "space_group": "C2/m", "property": "magnetocrystalline anisotropy and orbital moments", "method": {"name": "r²SCAN with spin–orbit coupling, in the projected form, by second variation, summed by tetrahedra", "program": "dft", "known_error": "On 20 ferromagnetic metals in our tests, given their measured structures and orders, it had the measured easy direction for 16 and the anisotropy constant within a factor of two for 10, but another order can reverse its sign. r²SCAN has no unique form for spins that can tilt. On 60 random magnets with small cells, in the DFT code but with smearing, older PAW data and coarser k-meshes, the spin–orbit part in its multicollinear form, which we trust less, differed from the projected form's by a median of 21%, and had the other sign for 6. In the projected form, second variation came within 10% of self-consistent runs for 56 of the 58 of those that had both."}, "notes": ["These values belong to the calculated collinear order, which may well not be the real one, and another order would have others.", "The anisotropy is for 0 K, and includes the dipolar energy. We haven't tested the orbital moments against measurements.", "The remaining notes are on the crystal's structure and ground state.", "r²SCAN puts the magnetic metals Cr, Fe and Co too low in energy beside many of their compounds, so one that has been made can seem unstable, most of all where that element is among its competing phases.", "r²SCAN can give a metal moments that are too large, or that the real one lacks, and can choose the wrong order."], "caution": "Some of these results are doubtful; see the notes after them.", "values": {"anisotropy_constant_MJ_per_m3": 0.017, "anisotropy_energy_meV_per_magnetic_atom": 0.0012, "hard_axis": "[0.08 0 1]", "direction_is_clear_of_the_k_point_error": false, "spin_magnetisation_T": 1.81, "orbital_moments_μB": {"spins along b": {"Fe": 0.046, "Ni": 0.047}, "spins along [1 0 0.09]": {"Fe": 0.046, "Ni": 0.053}}}, "measured": ["Measured on FeNi (L1_0, P4/mmm): magnetic anisotropy constant 1.3 MJ/m³ (298 K).", "Measured on FeNi (L1_0, P4/mmm): magnetic anisotropy constant 1.3 MJ/m³ (uniaxial Ku, partially ordered, order parameter 0.4).", "Measured on Fe50Ni50 (Fm-3m): saturation magnetisation 1.6 T (300 K, saturation flux density, quasi-static).", "Measured on Ni50Fe50 (fcc, Fm-3m): saturation magnetisation 1.6 T."], "structure": {"cell": {"a": 4.221, "b": 2.603, "c": 8.366, "beta": 102.53}, "sites": [["Fe", "4i", 0.2053, 0, 0.3712], ["Ni", "4i", 0.2748, 0, 0.876]], "relaxed_in": "r²SCAN", "starting_structure": "a calculated one from the Alexandria database"}, "ground_state": {"method": "r²SCAN", "program": "dft", "energy_above_hull_meV_per_atom": 91, "magnetic_order": "ferromagnetic"}, "notes_on_the_results": {"notes": ["Spin–orbit coupling is added to the collinear state by second variation. In r²SCAN the spin moments within atomic spheres are Fe 2.87, Ni 0.78 μB. The magnetic atoms are taken to be those of Fe and Ni.", "The easiest direction comes out as b. Spins along [1 0 0.09] cost 0.0012 meV per magnetic atom more, and along [0.08 0 1], the hardest, 0.0550. The barrier between the first two is K = 0.017 MJ/m³, to within about 0.044 from the k-points and how they are summed. K is too near its error, so which direction is easier isn't settled.", "In meV per magnetic atom, the energy along [1 0 0.09] less that along b is made of +0.0001 from spin–orbit coupling in second variation with smearing, +0.0001 from removing the smearing and +0.0010 from the dipolar fields between the atoms (without a sample's shape). Half the change in each element's spin–orbit energy is Fe +0.0338, Ni −0.0345. That splits what two elements cause together equally between them, and would add up to the first part if second order were exact. The shares leave out what removing the smearing adds, so they are at best a rough guide to which element causes the anisotropy.", "Orbital moments are means over a site's atoms, projected on orthogonalised (Löwdin) atomic orbitals, in second variation, and positive where parallel to the atom's spin.", "The anisotropy field 2|K|/M would be 0.0236 T and the hardness 0.08, but no field, magnetic hardness or energy product is given as a value, since K's sign isn't settled.", "The elements' parts nearly cancel, so second variation may be far off a self-consistent result.", "The dipolar part is summed over the spin density of the run without spin–orbit coupling. It leaves out each atom's field on itself, taking an atom to be all the points that lie nearest to it.", "In its projected form, r²SCAN sees the spin density only along the direction that is being tested, so a tilt of the spins away from that direction has no exchange field.", "The finest k-mesh has 7,200 points. The directions' energies are summed on it by tetrahedra, which have no smearing but converge more slowly with the k-mesh. The density, the spin and orbital moments and the elements' shares have a Gaussian smearing of 0.1 eV. The PAW data and the cutoff, of 561 eV, are the defaults of the DFT code.", "The remaining notes are on the crystal's structure and ground state.", "The crystal lies 91 meV per atom above another structure of this formula, a measured one (COD 9010017) in space group P4/mmm."]}, "run_times": {"this_property": ["r²SCAN single point (4 atoms, 900 k-points, spin-polarised): 26 s on 4 vCPUs (Intel Xeon).", "NumPy and SciPy, dipolar sum over the spin density: 2 s on 4 vCPUs (Intel Xeon).", "r²SCAN single point with force-theorem magnetic anisotropy, continued from the converged state (4 atoms, 900 k-points, 7,200-point k-mesh for the non-self-consistent bands, spin-polarised): 4.3 min on 4 vCPUs (Intel Xeon).", "Together these used 19 vCPU-minutes."]}}